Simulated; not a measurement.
{"material": "amorphous Ta₂O₅", "defect": "interstitial Cu", "method": "These results are calculated by density functional theory, in the hybrid HSE06 unless a key names another functional. The film is modelled by 6 periodic cells, with no surface, which were chosen from 8 for a low energy and a wide gap. First the learned potential PET-MAD-S 1.6 quenched them from the melt at about 70 K/ps, with springs to keep hot anions from pairing. r²SCAN then aged each by keeping whichever of over 100 local disturbances lowered it, and r²SCAN+rVV10 relaxed it to zero stress. Plain r²SCAN then relaxed its atoms once more. Each site is a random hollow of a cell. The film only relaxes about the defect, and isn't melted or annealed with it, so an impurity that was there during growth may be bonded otherwise. The search can move the defect by a bond or more, and to another place at each charge. Our plane-wave PAW DFT code relaxed each charge at fixed volume and spin, first in r²SCAN (500 eV) from distorted starts and from the neighbouring charges' structures, and then in HSE06 (450 eV) from the best of those, at Γ. Spin–orbit coupling and zero-point motion are left out. Charged cells have Kumagai and Oba's correction, and vertical levels that of Gake et al., both in our own code, with the film's dielectric constants from perturbation theory in r²SCAN, at Γ in one to three of its cells.", "known_error": "In our tests, mostly on vacancies, H and main-group guests in oxides and nitrides, a site's thermodynamic level in HSE06 moved by 0.05 eV in VASP at the same structures (root mean square), by 0.2 in a cell four times as large, and by 0.2 with 60% more starts, which moved a mean of six sites by 0.1. Most hardly moved, and a few by 1 eV or more. Those starts moved HSE06's vertical levels by 0.4 eV, and formation energies in both HSE06 and r²SCAN by 0.2, apart from two sites in Si₃N₄. Where we compared them, HSE06's gaps of such cells lay from about 1.5 eV under measured ones (SiO₂ and AlN) to about 1 over (Nb₂O₅), so whether a level near an edge is in a real film's gap isn't settled.", "check_against_measurements": "In HSE06, eleven vertical levels in amorphous oxides were 0.9 eV from measured absorption, photoemission and detrapping energies (root mean square), which misses our bar of 0.6, though an absorption also has the attraction that these leave out. The error in a change was 1.2 eV, against 2.1 for predicting none. HSE06's thermodynamic levels in two silicate glasses failed against redox potentials in melts: under 80% of pairs were in order, and changes were worse than predicting none. A melt compensates each charge and these cells don't, and the errors follow the defect's charge, by about 1 eV for each unit.", "definitions": "A level is the Fermi level at which two relaxed charges are equal in energy, whatever barrier lies between them. A vertical level keeps the atoms of its first charge, and has no attraction between electron and hole. Each method's edges are its own highest filled and lowest empty levels of the same cell with nothing added. They can be tail states, and they and the film's own traps can lie on the miscoordinated atoms that a fast quench leaves. U is the level at which a charge gains an electron less that at which it loses one. It is given only at sites where every carrier is on or beside the defect, and the spin on the Cu changes in both steps with no bond between anions made or broken, so its mean needn't be the difference of the mean levels. A carrier counts as spread if under about half of it lies in a sphere of 15 atoms' volume. So small a cell can't hold a shallow, hydrogen-like state. A state with no unpaired electron is spin-restricted. Each method has its own state of each charge, which is the lowest that it found, except that one with a spread carrier has to be 0.7 eV lower to count, and one with a carrier trapped elsewhere 0.5 eV. Charges that weren't tried can be lower, as the film itself can trap further carriers. A bond is any contact within 0.45 Å of the covalent radii's sum that no third atom bridges at over 80°. Formation energies have the Fermi level at the method's own valence edge, and exchange atoms with fcc Cu. They leave out what the glass itself gained, where undoing the defect shows a gain. If the Cu held all the change, its formal valence would be the charge. An atom's spin or share is that in its Voronoi cell.", "charges_tried": ["+3", "+2", "+1", "0", "−1"], "site": "4 of 6", "place_angstrom": [4.68, 1.97, 0.36], "the_host_cells_atoms_by_number_of_bonds_in_r2scan": {"O": {"2": 60, "3": 15}, "Ta": {"4": 1, "5": 14, "6": 14, "7": 1}}, "structure_before_relaxing_made_from_the_r2scan_host": {"lattice_angstrom": [[11.385, -0.149, 0.019], [-0.15, 11.592, -0.033], [0.018, -0.032, 11.585]], "positions_angstrom": {"O1": [10.08, 2.67, 7.03], "O2": [6.6, 0.81, 3.03], "O3": [1.36, 6.99, 7.25], "O4": [3.78, 0.42, 7.86], "O5": [0.48, 7.33, 9.8], "O6": [8.26, 4.22, 11.68], "O7": [0.49, 2.14, 9.58], "O8": [6.89, 9.37, 9.47], "O9": [7.6, 3.61, 7.08], "O10": [2.51, 10.36, 0.51], "O11": [4.69, 9.65, 7.81], "O12": [7.02, 8.35, 1.96], "O13": [11.04, 9.82, 5.12], "O14": [7.84, -1.3, 3.63], "O15": [6.18, 9.3, 5.57], "O16": [6.3, 3.47, 1.63], "O17": [4.39, 12.11, 4.33], "O18": [3.3, 6.65, 11.03], "O19": [7.62, 5.57, 5.23], "O20": [2.9, 8.93, 9.8], "O21": [3.16, 3.26, 3.51], "O22": [10.96, 4.2, 2.57], "O23": [5.86, 11.61, 6.14], "O24": [5.0, 9.76, 3.15], "O25": [5.49, 5.91, 6.39], "O26": [0.71, 3.21, 4.6], "O27": [2.99, 5.38, 8.45], "O28": [10.39, 6.23, 0.28], "O29": [1.05, 8.03, 0.74], "O30": [7.23, 1.32, 10.94], "O31": [9.91, 0.61, 10.91], "O32": [1.83, 5.92, 3.08], "O33": [3.13, 7.97, 2.15], "O34": [2.7, 1.44, 5.53], "O35": [10.83, 11.57, 8.2], "O36": [8.93, 3.02, 9.53], "O37": [5.44, 6.15, 1.56], "O38": [9.92, 4.56, 5.12], "O39": [10.57, 9.06, 7.38], "O40": [4.81, 8.71, 12.05], "O41": [4.74, -0.13, -0.85], "O42": [8.76, 2.34, 4.22], "O43": [1.4, 4.73, 10.34], "O44": [5.26, 4.44, 10.68], "O45": [5.44, 7.28, 4.06], "O46": [7.19, 8.03, 7.38], "O47": [10.53, 6.99, 5.65], "O48": [8.61, 5.39, 2.57], "O49": [8.7, 2.24, 1.59], "O50": [7.46, 10.57, 0.38], "O51": [10.63, 3.26, 0.09], "O52": [1.69, 3.47, 1.33], "O53": [5.51, 6.9, 9.08], "O54": [4.97, 2.94, 6.67], "O55": [10.93, 4.89, 8.23], "O56": [8.29, 5.77, 8.56], "O57": [1.56, 8.15, 4.63], "O58": [6.59, 11.63, 8.61], "O59": [1.82, 9.71, 7.11], "O60": [1.99, 11.42, 9.68], "O61": [3.05, 2.33, 10.8], "O62": [9.18, 7.98, 10.01], "O63": [1.12, 0.97, 0.16], "O64": [9.67, 8.7, 1.1], "O65": [7.14, 6.5, 11.04], "O66": [0.72, 9.73, 2.76], "O67": [3.63, 1.03, 1.75], "O68": [6.24, 3.42, 4.28], "O69": [1.26, 0.86, 3.19], "O70": [10.63, 0.6, 5.22], "O71": [8.32, 10.63, 6.8], "O72": [10.82, 6.96, 3.08], "O73": [11.19, 9.85, 10.6], "O74": [8.25, 7.74, 4.51], "O75": [9.77, 11.05, 2.4], "Ta76": [10.14, 10.75, 6.67], "Ta77": [4.39, 1.2, 6.33], "Ta78": [9.17, 4.08, 8.09], "Ta79": [6.02, 10.81, 4.24], "Ta80": [3.07, 0.58, 0.01], "Ta81": [1.41, 4.15, 3.03], "Ta82": [7.3, 2.46, 2.95], "Ta83": [11.18, 10.98, 3.55], "Ta84": [1.27, 3.03, 11.06], "Ta85": [6.26, 4.25, 5.96], "Ta86": [4.24, 5.78, 9.75], "Ta87": [8.92, 2.14, 11.29], "Ta88": [6.42, 4.98, 0.48], "Ta89": [9.8, 4.78, 1.17], "Ta90": [3.02, 1.44, 3.56], "Ta91": [6.43, 11.18, 10.41], "Ta92": [1.08, 5.91, 8.8], "Ta93": [5.16, 7.96, 2.25], "Ta94": [10.33, 2.7, 5.2], "Ta95": [8.29, 9.75, 1.81], "Ta96": [1.19, 7.81, 2.8], "Ta97": [0.49, 8.29, 6.22], "Ta98": [10.72, 8.1, 11.14], "Ta99": [2.96, 10.22, 8.42], "Ta100": [6.54, 9.98, 7.49], "Ta101": [7.51, 7.32, 9.38], "Ta102": [2.94, 8.55, 11.71], "Ta103": [0.22, 0.26, 10.04], "Ta104": [6.63, 7.31, 5.51], "Ta105": [9.4, 6.22, 4.26], "Cu106": [4.68, 1.97, 0.36]}}, "gap_in_hse06_ev": 5.05, "gap_in_r2scan_ev": 3.94, "levels": [{"charges": "+3/+2", "above_valence_edge_in_hse06_ev": 0.52, "below_conduction_edge_in_hse06_ev": 4.54, "above_valence_edge_in_r2scan_ev": 0.34}, {"charges": "+2/+1", "above_valence_edge_in_hse06_ev": 2.86, "below_conduction_edge_in_hse06_ev": 2.19, "above_valence_edge_in_r2scan_ev": 2.01}, {"charges": "+1/0", "above_valence_edge_in_hse06_ev": 4.66, "below_conduction_edge_in_hse06_ev": 0.39, "above_valence_edge_in_r2scan_ev": 3.8, "notes_on_hse06": ["Here a carrier lies mainly on the film's atoms beyond the defect's first neighbours at charge 0, in a trap that the film has anyway or that the defect made."]}, {"charges": "0/−1", "above_valence_edge_in_hse06_ev": 4.32, "below_conduction_edge_in_hse06_ev": 0.74, "above_valence_edge_in_r2scan_ev": 3.55, "notes_on_hse06": ["Here a carrier lies mainly on the film's atoms beyond the defect's first neighbours at charge 0 and −1, in a trap that the film has anyway or that the defect made."]}, {"charges": "+1/−1", "above_valence_edge_in_hse06_ev": 4.49, "below_conduction_edge_in_hse06_ev": 0.56, "above_valence_edge_in_r2scan_ev": 3.68, "notes_on_hse06": ["Here a carrier lies mainly on the film's atoms beyond the defect's first neighbours at charge −1, in a trap that the film has anyway or that the defect made."]}], "vertical_levels": [{"from_charge": "+3", "to_charge": "+2", "above_valence_edge_in_hse06_ev": 1.75, "below_conduction_edge_in_hse06_ev": 3.3}, {"from_charge": "+2", "to_charge": "+1", "above_valence_edge_in_hse06_ev": 4.2, "below_conduction_edge_in_hse06_ev": 0.85}, {"from_charge": "+1", "to_charge": "+2", "above_valence_edge_in_hse06_ev": 1.52, "below_conduction_edge_in_hse06_ev": 3.53}], "u_by_charge_in_hse06_ev": {"+2": 2.34}, "states_in_hse06": [{"charge": "+3", "unpaired_electrons": 0, "carriers": "on or beside the defect", "lowest_of_the_charges_tried_at_fermi_levels": "below 0.52 eV", "formation_energy_in_r2scan_ev": -4.09, "correction_included_in_hse06_ev": 0.95, "bonds_of_the_added_Cu": "O at 1.81, O at 1.85, O at 1.88, O at 1.88 Å", "other_minima": [{"uncorrected_energy_over_this_in_hse06_ev": 0.26, "unpaired_electrons": 2}], "unpaired_electrons_tried_in_either_method": [0, 2], "starts": {"HSE06": 2, "r²SCAN": 16}, "largest_force_ev_per_angstrom": 0.014, "relaxed_positions_of_atoms_that_moved_over_0.15_angstrom": {"O3": [1.48, 7.04, 7.33], "O6": [8.17, 4.06, 11.35], "O7": [0.64, 2.09, 9.52], "O9": [7.76, 3.66, 6.91], "O10": [2.58, 10.38, 0.72], "O16": [6.01, 3.28, 1.46], "O19": [7.7, 5.61, 5.1], "O21": [3.08, 3.36, 3.4], "O22": [10.79, 4.26, 2.46], "O26": [0.63, 3.02, 4.37], "O30": [7.09, 1.2, 10.94], "O34": [2.8, 1.65, 5.48], "O36": [8.92, 2.79, 9.33], "O39": [10.71, 9.12, 7.4], "O41": [4.65, -0.24, -0.97], "O44": [5.09, 4.29, 11.04], "O47": [10.62, 7.01, 5.93], "O48": [8.05, 5.09, 2.06], "O49": [8.65, 2.34, 1.48], "O51": [10.59, 3.25, -0.07], "O53": [5.56, 6.59, 9.07], "O54": [5.16, 2.93, 6.63], "O61": [3.17, 2.42, 10.92], "O67": [3.84, 1.42, 1.49], "O68": [6.22, 3.5, 4.12], "O69": [1.48, 0.68, 3.15], "O74": [8.34, 7.84, 4.66], "Ta80": [2.96, 0.43, -0.04], "Ta81": [1.27, 4.14, 2.94], "Ta84": [1.12, 3.05, 11.03], "Ta85": [6.38, 4.27, 5.83], "Ta86": [4.25, 5.62, 9.86], "Ta87": [8.7, 2.09, 11.14], "Ta88": [6.61, 5.11, 0.75], "Ta89": [9.67, 4.65, 1.0], "Ta91": [6.36, 10.99, 10.41], "Ta97": [0.7, 8.4, 6.32], "Ta105": [9.6, 6.39, 4.57], "Cu106": [4.48, 2.88, 0.49]}}, {"charge": "+2", "unpaired_electrons": 1, "carriers": "on or beside the defect", "lowest_of_the_charges_tried_at_fermi_levels": "above 0.52 eV and below 2.86 eV", "formation_energy_in_r2scan_ev": -3.75, "correction_included_in_hse06_ev": 0.53, "bonds_of_the_added_Cu": "O at 1.91, O at 1.91, O at 2.00, O at 2.09 Å", "atoms_with_most_spin": [{"atom": "Cu106", "spin": 0.74}], "unpaired_electrons_tried_in_either_method": [1], "starts": {"HSE06": 2, "r²SCAN": 11}, "largest_force_ev_per_angstrom": 0.013, "relaxed_positions_of_atoms_that_moved_over_0.15_angstrom": {"O6": [8.21, 4.09, 11.36], "O9": [7.73, 3.67, 6.93], "O10": [2.53, 10.37, 0.7], "O16": [6.1, 3.34, 1.47], "O21": [3.06, 3.33, 3.42], "O22": [10.79, 4.28, 2.5], "O26": [0.61, 3.06, 4.42], "O34": [2.78, 1.6, 5.47], "O36": [8.92, 2.83, 9.35], "O44": [5.18, 4.4, 10.97], "O47": [10.6, 7.01, 5.9], "O48": [8.11, 5.17, 2.05], "O52": [1.55, 3.41, 1.32], "O53": [5.56, 6.73, 9.1], "O67": [3.75, 1.3, 1.6], "O68": [6.23, 3.5, 4.14], "O69": [1.42, 0.71, 3.18], "O74": [8.33, 7.84, 4.64], "Ta80": [2.96, 0.45, -0.01], "Ta81": [1.27, 4.14, 2.97], "Ta86": [4.29, 5.69, 9.87], "Ta87": [8.76, 2.11, 11.16], "Ta88": [6.65, 5.15, 0.73], "Ta89": [9.71, 4.66, 1.01], "Ta97": [0.68, 8.39, 6.32], "Ta105": [9.58, 6.38, 4.55], "Cu106": [4.52, 2.9, 0.49]}}, {"charge": "+1", "unpaired_electrons": 0, "carriers": "on or beside the defect", "lowest_of_the_charges_tried_at_fermi_levels": "above 2.86 eV and below 4.49 eV", "formation_energy_in_r2scan_ev": -1.75, "correction_included_in_hse06_ev": 0.19, "bonds_of_the_added_Cu": "O at 1.90, O at 1.96, O at 2.15 Å", "other_minima": [{"uncorrected_energy_over_this_in_hse06_ev": 0.17, "unpaired_electrons": 0}], "unpaired_electrons_tried_in_either_method": [0, 2], "starts": {"HSE06": 2, "r²SCAN": 15}, "largest_force_ev_per_angstrom": 0.011, "relaxed_positions_of_atoms_that_moved_over_0.15_angstrom": {"O6": [8.26, 4.1, 11.34], "O9": [7.71, 3.67, 6.91], "O16": [6.16, 3.37, 1.39], "O19": [7.67, 5.64, 5.1], "O22": [10.81, 4.26, 2.5], "O26": [0.6, 3.07, 4.43], "O36": [8.94, 2.83, 9.33], "O44": [5.39, 4.58, 10.74], "O47": [10.56, 7.02, 5.88], "O48": [8.14, 5.21, 2.01], "O68": [6.23, 3.55, 4.11], "Ta82": [7.23, 2.52, 2.81], "Ta87": [8.82, 2.11, 11.16], "Ta88": [6.68, 5.17, 0.65], "Ta89": [9.74, 4.67, 1.0], "Ta97": [0.65, 8.38, 6.32], "Ta105": [9.56, 6.38, 4.52], "Cu106": [4.67, 2.88, 0.23]}}, {"charge": "0", "unpaired_electrons": 1, "carriers": "some trapped elsewhere in the film", "formation_energy_in_r2scan_ev": 2.06, "bonds_of_the_added_Cu": "O at 1.88, O at 1.93, O at 2.15 Å", "atoms_with_most_spin": [{"atom": "Ta81", "spin": 0.31, "from_the_added_atom_angstrom": 4.8, "bonds": "O at 1.82, O at 1.85, O at 1.95, O at 2.07, O at 2.10 Å"}, {"atom": "Ta89", "spin": 0.31, "from_the_added_atom_angstrom": 5.5, "bonds": "O at 1.80, O at 2.01, O at 2.02, O at 2.04, O at 2.04, O at 2.44 Å"}], "other_minima": [{"uncorrected_energy_over_this_in_hse06_ev": 0.2, "unpaired_electrons": 1}], "unpaired_electrons_tried_in_either_method": [1], "starts": {"HSE06": 4, "r²SCAN": 23}, "largest_force_ev_per_angstrom": 0.042, "relaxed_positions_of_atoms_that_moved_over_0.15_angstrom": {"O1": [9.93, 2.36, 7.07], "O3": [1.48, 7.01, 7.37], "O5": [0.47, 7.19, 9.87], "O6": [8.31, 4.21, 11.38], "O16": [6.14, 3.39, 1.34], "O17": [4.38, 12.29, 4.3], "O19": [7.69, 5.55, 5.05], "O21": [2.81, 3.38, 3.47], "O22": [10.37, 4.72, 3.12], "O25": [5.63, 5.96, 6.3], "O26": [0.39, 3.15, 4.51], "O27": [3.07, 5.29, 8.54], "O28": [10.32, 6.17, 0.42], "O32": [1.6, 5.9, 2.9], "O35": [10.97, 11.45, 8.19], "O36": [8.98, 3.02, 9.31], "O38": [9.8, 4.45, 5.75], "O42": [8.62, 2.47, 4.15], "O44": [5.4, 4.57, 10.71], "O47": [10.71, 6.81, 5.79], "O48": [8.03, 5.19, 2.08], "O49": [8.7, 2.46, 1.48], "O52": [1.33, 3.26, 1.42], "O55": [11.08, 4.76, 8.22], "O56": [8.39, 5.79, 8.43], "O61": [3.08, 2.32, 10.96], "O68": [6.18, 3.54, 4.09], "O70": [10.49, 0.5, 5.21], "O72": [10.75, 7.19, 3.24], "O74": [8.45, 7.71, 4.57], "Ta78": [9.27, 4.09, 7.82], "Ta81": [0.97, 4.2, 2.98], "Ta82": [7.22, 2.57, 2.76], "Ta87": [8.86, 2.25, 11.06], "Ta88": [6.7, 5.21, 0.63], "Ta90": [2.9, 1.57, 3.59], "Ta94": [10.12, 2.53, 5.25], "Ta97": [0.67, 8.29, 6.3], "Ta104": [6.77, 7.37, 5.44], "Ta105": [9.61, 6.13, 4.5], "Cu106": [4.65, 2.91, 0.22]}}, {"charge": "−1", "unpaired_electrons": 0, "carriers": "some trapped elsewhere in the film", "lowest_of_the_charges_tried_at_fermi_levels": "above 4.49 eV", "formation_energy_in_r2scan_ev": 5.61, "correction_included_in_hse06_ev": -0.02, "bonds_of_the_added_Cu": "O at 1.86, O at 1.91, O at 2.16 Å", "trapped_pairs": [{"what": "a pair of electrons", "mainly_on": [{"atom": "Ta81", "share": 0.31, "from_the_added_atom_angstrom": 4.9, "bonds": "O at 1.83, O at 1.90, O at 1.95, O at 2.08, O at 2.22 Å"}, {"atom": "Ta89", "share": 0.29, "from_the_added_atom_angstrom": 5.5, "bonds": "O at 1.81, O at 2.04, O at 2.07, O at 2.07, O at 2.12, O at 2.45 Å"}]}], "unpaired_electrons_tried_in_either_method": [0], "starts": {"HSE06": 2, "r²SCAN": 23}, "largest_force_ev_per_angstrom": 0.034, "relaxed_positions_of_atoms_that_moved_over_0.15_angstrom": {"O1": [9.93, 2.36, 7.08], "O2": [6.58, 0.98, 2.98], "O3": [1.49, 7.02, 7.4], "O5": [0.45, 7.17, 9.89], "O6": [8.29, 4.18, 11.37], "O13": [11.21, 9.83, 5.19], "O14": [7.78, -1.15, 3.55], "O16": [6.08, 3.35, 1.3], "O17": [4.35, 12.32, 4.28], "O19": [7.68, 5.59, 5.09], "O21": [2.79, 3.41, 3.41], "O22": [10.28, 4.85, 3.19], "O26": [0.31, 3.15, 4.41], "O27": [3.07, 5.29, 8.53], "O28": [10.29, 6.17, 0.48], "O32": [1.51, 5.91, 2.79], "O34": [2.64, 1.58, 5.53], "O35": [10.97, 11.45, 8.19], "O36": [8.96, 3.01, 9.3], "O38": [9.79, 4.46, 5.78], "O42": [8.6, 2.5, 4.17], "O44": [5.4, 4.56, 10.7], "O47": [10.71, 6.82, 5.85], "O48": [7.94, 4.96, 2.13], "O49": [8.7, 2.43, 1.48], "O52": [1.37, 3.16, 1.39], "O55": [11.07, 4.76, 8.23], "O56": [8.38, 5.8, 8.43], "O66": [0.86, 9.77, 2.8], "O68": [6.15, 3.6, 4.09], "O70": [10.48, 0.5, 5.21], "O72": [10.73, 7.28, 3.31], "O74": [8.43, 7.75, 4.59], "Ta78": [9.26, 4.09, 7.82], "Ta79": [5.96, 10.97, 4.15], "Ta81": [0.8, 4.22, 2.86], "Ta82": [7.21, 2.67, 2.74], "Ta87": [8.88, 2.27, 11.07], "Ta88": [6.71, 5.16, 0.61], "Ta89": [9.77, 4.61, 1.24], "Ta90": [2.87, 1.63, 3.55], "Ta94": [10.09, 2.52, 5.24], "Ta97": [0.68, 8.29, 6.31], "Ta104": [6.75, 7.4, 5.45], "Ta105": [9.59, 6.17, 4.57], "Cu106": [4.62, 2.87, 0.17]}}]}